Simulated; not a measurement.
{"formula": "Cr2O(PO4)2", "space_group": "Pnma", "property": "magnetic ground state among collinear orders", "method": {"name": "r²SCAN+U (U = 1 eV on Cr)", "program": "dft", "known_error": "On oxides and halides with a U in our tests, it told rightly whether a magnet has a net moment or is an antiferromagnet in 158 of 184, missed measured ordered moments by 0.3 μB on average, and gave an order to 10 of 11 that really have none. Its competing phases and elements may have used any of our builds. Put on one zero, their energies agreed within 0.13 meV per atom in nine of ten, but about one magnetic run in fifty ended in another state."}, "notes": ["The moments are spins alone, and a site's is that within a sphere whose radius is about 0.4 of its atom's shortest bond.", "A label such as Cr1 counts that element's sites, in the structure's order.", "The polarisation is averaged over about 0.1 eV."], "caution": "Some of these results are doubtful; see the notes after them.", "structure": {"cell": {"a": 13.508, "b": 6.237, "c": 7.633}, "sites": [["Cr", "4a", 0, 0, 0], ["Cr", "4c", 0.1175, 0.25, 0.3457], ["P", "4c", 0.3038, 0.25, 0.409], ["P", "4c", 0.4392, 0.25, 0.8462], ["O", "4c", 0.0158, 0.25, 0.5073], ["O", "4c", 0.0449, 0.25, 0.1447], ["O", "4c", 0.217, 0.25, 0.5385], ["O", "4c", 0.2445, 0.25, 0.2345], ["O", "4c", 0.4934, 0.25, 0.6641], ["O", "8d", 0.1247, 0.5525, 0.3525], ["O", "8d", 0.1313, 0.5492, 0.9242]], "relaxed_in": "r²SCAN+U (U = 1 eV on Cr)", "starting_structure": "a calculated one from the Materials Project"}, "values": {"magnetic_order": "ferromagnetic", "kind_of_order_is_decided_in_this_method": true, "net_moment_μB_per_formula_unit": 4.0, "magnetisation_T": 0.29, "site_moments_μB": {"Cr1": 2.19, "Cr2": 1.65, "O1": -0.05, "O2": -0.24, "O3": -0.1, "O4": -0.09, "O7": -0.07}, "spin_polarisation_at_fermi_level_percent": 100, "whole_band_gap_of_the_insulating_spin_eV": 3.18, "list_of_orders": [{"order": "parallel spins", "energy_meV_per_magnetic_atom": 0}, {"order": "spins opposed in none of the Cr1–Cr1 pairs at 3.12 Å, none of the Cr1–Cr2 pairs at 3.45 Å, all at 5.52 Å and all of the Cr2–Cr2 pairs at 6.09 Å", "energy_meV_per_magnetic_atom": 27}, {"order": "spins opposed in half of the Cr1–Cr1 pairs at 3.12 Å, 1/4 of the Cr1–Cr2 pairs at 3.45 Å, 1/4 at 5.52 Å and half of the Cr2–Cr2 pairs at 6.09 Å", "energy_meV_per_magnetic_atom": 51}, {"order": "spins opposed in all of the Cr1–Cr1 pairs at 3.12 Å, half of the Cr1–Cr2 pairs at 3.45 Å, half at 5.52 Å and half of the Cr2–Cr2 pairs at 6.09 Å", "energy_meV_per_magnetic_atom": 76}]}, "ground_state": {"method": "r²SCAN+U", "program": "dft", "energy_above_hull_meV_per_atom": 94}, "notes_on_the_results": {"notes": ["By their coarse meshes of k-points, the list's energies can be several meV off.", "This is the lowest state found from 19 collinear starts. The list's distances and energies, per Cr, are from rougher runs with fewer k-points, on the structure relaxed from parallel spins. With the two compared states relaxed and with the full k-points, the best other state lies 25 meV per Cr higher. The list leaves out further states, from +62 up.", "The electrons with a U may settle in several states, and this is the lowest that a search found in this cell.", "It is a half-metal, with its gap in the minority spin.", "The crystal comes out as a metal with its U, which suits insulators: a U favours moments, and an order of charges or orbitals that would open a gap can be missed."]}}